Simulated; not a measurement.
{"formula": "Ba6Ni5O15", "space_group": "R32", "property": "surface energy and band edges", "of": {"face": "(1 0 -1 1)", "terminations": ["O, with BaNi at 0.22 Å beneath it as cut", "O, with BaO at 0.21 Å beneath it as cut"]}, "method": {"name": "r²SCAN+U (U = 2.4 eV on Ni) on a slab, with HSE06 for the band edges that are marked so", "program": "dft", "known_error": "Magnets with a gap are untested, and on ten faces of other crystals ionisation energies were on average 0.8 eV too low in r²SCAN and 0.4 eV off in HSE06, and up to 1.7 and 1.1 too low. No slab in those tests had a U."}, "notes": ["The slab was started in the crystal's magnetic order, and no other was tried at the face.", "The band edges are the crystal's own, and leave out the face's states in the gap, which either side may hold.", "The moments are sizes, for each element's outermost atoms, however deep those lie. Each is within a sphere whose radius is about 0.4 of its atom's shortest bond, so a change in that bond at the face changes the value by that alone.", "The cut breaks 21.6 Ba–O (2.57 to 3.03 Å) and 5.9 Ni–O (1.83 to 2.16 Å) bonds per nm², for the two new faces together.", "The slab's two sides differ, so its energy and stress are their means, and any pair of numbers is in the order of the terminations.", "With a U, the d or f electrons at a face may have several states, and no other was sought.", "The slab is bare and stoichiometric. A learned potential (PET-OMat) chose its cut and starting positions, from which r²SCAN+U relaxed it, with its middle held. A reconstruction may have been missed.", "The remaining notes are on the crystal's structure and ground state.", "In our tests on oxides of divalent Mn or Ni, the gap in r²SCAN with a U was mostly too narrow, by up to 1.8 eV.", "r²SCAN+U can choose the wrong magnetic order, or give one to a crystal that really has none."], "caution": "Some of these results are doubtful; see the notes after them.", "values": {"mean_surface_energy_J_per_m2": 0.9, "ionisation_energy_eV": [4.26, 4.52], "electron_affinity_eV": [2.83, 3.09], "ionisation_energy_hse06_eV": [4.85, 5.1], "electron_affinity_hse06_eV": [2.34, 2.59], "filled_surface_states_above_valence_top_eV": 0.16, "empty_surface_states_below_conduction_bottom_eV": 0.56, "mean_tensile_surface_stress_averaged_over_directions_N_per_m": 0.4, "outer_atoms_move_out_from_slab_middle_A": [{"O": -0.15}, {"O": 0.05}], "moment_within_spheres_of_topmost_atoms_μB": [{"Ni": 1.52}, {"Ni": 0.92}], "their_moment_within_spheres_in_the_crystal_μB": [{"Ni": 1.69}, {"Ni": 0.03}]}, "structure": {"cell": {"a": 9.937, "c": 12.726}, "sites": [["Ba", "9d", 0.6487, 0, 0], ["Ba", "9e", 0.3356, 0, 0.5], ["Ni", "3a", 0, 0, 0], ["Ni", "6c", 0, 0, 0.2099], ["Ni", "6c", 0, 0, 0.4049], ["O", "9e", 0.8564, 0, 0.5], ["O", "18f", 0.0076, 0.1499, 0.6865], ["O", "18f", 0.014, 0.8596, 0.1239]], "relaxed_in": "r²SCAN+U (U = 2.4 eV on Ni)", "starting_structure": "a calculated one from the Materials Project", "slab": {"atoms": 78, "thickness_A": 21.4, "surface_cell": {"a": 7.13, "b": 7.13, "gamma": 91.7}}}, "ground_state": {"method": "r²SCAN+U", "program": "dft", "energy_above_hull_meV_per_atom": 0, "magnetic_order": "ferromagnetic", "kind_of_order_is_decided_in_this_method": false}, "notes_on_the_results": {"notes": ["Relaxing moves O atoms by up to 1.6 Å, so the values are of a face that has rearranged, and may no longer end as it was cut.", "Another cut of this face gives 1.01 J/m², as the mean of its two sides.", "The remaining notes are on the crystal's structure and ground state.", "The magnetic order is undecided, since the lowest states are too close to rank with confidence. The spins lie 7.1 Å or more apart and hardly couple, so they would be paramagnetic at all but the lowest temperatures."]}, "run_times": {"this_property": ["The learned potential PET-OMat, first guess at the structure, which DFT may not use (26 atoms): 12 s on 4 vCPUs (AMD EPYC).", "The learned potential PET-OMat, screening and relaxations of candidate slabs, 4 runs: from 63 s (at most 96 atoms, 1 face) to 5.1 min (at most 200 atoms, 7 faces) on 16 vCPUs, summing to 10 min.", "r²SCAN+U single point, 5 runs (spin-polarised, cell with vacuum): from 16 min (130 atoms, 6 k-points) to 43 min (130 atoms, 12 k-points) on 32 vCPUs (AMD EPYC), summing to 2.3 h.", "r²SCAN+U single point, 2 runs (26 atoms, spin-polarised): 3.1 min (36 k-points) and 3.6 min (30 k-points) on 4 vCPUs (Intel Xeon).", "r²SCAN+U single point, 14 runs (spin-polarised): from 77 s (26 atoms, 80 k-points) to 34 min (78 atoms, 16 k-points, cell with vacuum) on 16 vCPUs (AMD EPYC), summing to 2.1 h.", "r²SCAN+U relaxation in a fixed cell, 5 runs (spin-polarised, cell with vacuum): from 13 min (52 atoms, 9 k-points, 9 steps) to 81 min (78 atoms, 12 k-points, 9 steps) on 16 vCPUs (AMD EPYC), summing to 3.7 h.", "r²SCAN+U relaxation in a fixed cell, 4 runs (spin-polarised, cell with vacuum): from 28 min (78 atoms, 16 k-points, 5 steps) to 82 min (52 atoms, 9 k-points, 10 steps) on 32 vCPUs (AMD EPYC), summing to 4.1 h.", "r²SCAN+U single point with band energies, 4 runs (spin-polarised, cell with vacuum): from 10 min (78 atoms, 12 k-points, bands at 14 k-points) to 73 min (130 atoms, 12 k-points, bands at 17 k-points) on 32 vCPUs, summing to 1.9 h.", "r²SCAN+U single point with band energies (26 atoms, 3×3×3 k-mesh, bands at 1 k-point, spin-polarised): 39 s on 4 vCPUs (AMD EPYC).", "HSE06 single point with band energies (26 atoms, 3×3×3 k-mesh, bands at 4 k-points, spin-polarised): 6.5 min on 16 vCPUs (Intel Xeon).", "HSE06 single point (78 atoms, 6 k-points, spin-polarised, cell with vacuum): 2.3 h on 32 vCPUs (AMD EPYC).", "HSE06 single point (52 atoms, 9 k-points, spin-polarised, cell with vacuum): 3.4 h on 16 vCPUs (AMD EPYC).", "r²SCAN+U single point, with its SCF unconverged, 3 runs (spin-polarised, cell with vacuum): from 15 min (52 atoms, 16 k-points) to 31 min (78 atoms, 9 k-points) on 16 vCPUs (AMD EPYC), summing to 74 min.", "r²SCAN+U relaxation in a fixed cell, with its SCF unconverged, 3 runs (spin-polarised, cell with vacuum): from 6.3 min (52 atoms, 9 k-points) to 47 min (78 atoms, 16 k-points) on 16 vCPUs (AMD EPYC), summing to 65 min.", "r²SCAN+U relaxation in a fixed cell, with its SCF unconverged (78 atoms, 16 k-points, spin-polarised, cell with vacuum, 4 steps): 2.5 h on 32 vCPUs (AMD EPYC).", "r²SCAN+U relaxation in a fixed cell, out of memory (78 atoms, 16 k-points, spin-polarised, cell with vacuum): 13 s on 32 vCPUs (AMD EPYC).", "HSE06 single point, unfinished, 2 runs (52 atoms, 6 k-points, spin-polarised, cell with vacuum): 8.3 h each on 16 vCPUs (AMD EPYC).", "Together these used 877 vCPU-hours.", "These runs were for 5 cuts of its faces together."]}}